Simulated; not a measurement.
{"formula": "PaNbVO6", "space_group": "P-31c", "property": "electric field gradients and quadrupole couplings", "method": {"name": "r²SCAN+U (U = 1 eV on V)", "program": "dft", "known_error": "In our tests on 74 crystals, none a known magnet or with a U, 83 quadrupole couplings lay typically 10% from the measured ones, but small ones can be far off, and in four salts with nearly degenerate d orbitals Fe's Mössbauer splittings were mostly 1.6 to 3 times too large."}, "notes": ["The gradients are for atoms at rest. Vzz is the tensor's principal value of largest size. A coupling is the size of eQVzz/h, for the isotope's tabulated quadrupole moment Q (Stone, IAEA, INDC(NDS)-0833, 2021).", "Spin–orbit coupling is left out, which can move the gradients at and beside Pa. In our tests it moved some heavy elements' by next to nothing, and Bi's in Bi₂Se₃ by over half.", "The gradients are those of the magnetic state, whose order, uneven filling of the orbitals or slight distortion can give a site a gradient or an asymmetry that the structure's symmetry forbids. Where it makes a site's atoms differ, the largest is given. An NQR line leaves out the hyperfine field of that order, which would split it.", "The remaining notes are on the crystal's structure and ground state.", "Few compounds of Pa have been made, so a missing competing phase is likelier than usual.", "In our tests on oxides, the gap in r²SCAN with a U missed measured ones by 0.5 eV on average, and was about as often too wide as too narrow.", "r²SCAN+U can choose the wrong magnetic order, or give one to a crystal that really has none."], "caution": "Some of these results are doubtful; see the notes after them.", "values": {"sites": {"Pa": {"Vzz_1e21_V_per_m2": null}, "Nb": {"Vzz_1e21_V_per_m2": 0.25, "asymmetry": 0.0, "Vzz_axis": "along c", "isotope": "93Nb", "quadrupole_coupling_size_MHz": 1.96, "highest_NQR_line_MHz": 0.326}, "V": {"Vzz_1e21_V_per_m2": -0.014, "asymmetry": 0.0, "isotope": "51V", "quadrupole_coupling_size_MHz": 0.017, "highest_NQR_line_MHz": 0.004}, "O": {"Vzz_1e21_V_per_m2": 2.73, "asymmetry": 0.9, "isotope": "17O", "quadrupole_coupling_size_MHz": 1.69, "highest_NQR_line_MHz": 0.454}}}, "structure": {"cell": {"a": 5.281, "c": 9.136}, "sites": [["Pa", "2c", "1/3", "2/3", 0.25], ["Nb", "2b", 0, 0, 0], ["V", "2d", "2/3", "1/3", 0.25], ["O", "12i", 0.0146, 0.3209, 0.6237]], "relaxed_in": "r²SCAN+U (U = 1 eV on V)", "starting_structure": "a calculated one from the Alexandria database"}, "ground_state": {"method": "r²SCAN+U", "program": "dft", "energy_above_hull_meV_per_atom": 94, "magnetic_order": "antiferromagnetic", "kind_of_order_is_decided_in_this_method": false}, "notes_on_the_results": {"notes": ["In 10²¹ V/m², Vzz comes out as +32.1 (asymmetry 0.00) at Pa. That isn't given as a value, since the f shell may be partly filled, and this calculation can't be relied on for which of its orbitals are filled.", "By Löwdin's projections, Nb's d orbitals hold 2.96 electrons, and dxy + dx²−y² − (dxz + dyz)/2 − dz² is −0.05, with z along the axis of Vzz. These counts move charge from anions to cations, so they compare only between sites with like neighbours, and to about 0.03 electron. A positive imbalance makes Vzz more positive, but uneven p orbitals, which aren't counted, often outweigh it.", "Where the asymmetry is near 1, Vzz's sign and axis say little.", "The remaining notes are on the crystal's structure and ground state.", "The magnetic order is undecided, since the lowest states are too close to rank with confidence.", "The gap depends on the order: in r²SCAN+U and on the same k-points, another state, with a net moment of 3.0 μB per formula unit, has a gap that is 0.10 eV narrower."]}, "run_times": {"this_property": ["r²SCAN+U single point with electric field gradients (18 atoms, 196 k-points, spin-polarised): 28 s on 16 vCPUs (Intel Xeon).", "r²SCAN+U single point (18 atoms, 196 k-points, spin-polarised): 36 s on 16 vCPUs (Intel Xeon).", "Together these used 17 vCPU-minutes."]}}